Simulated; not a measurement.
{"formula": "ZnGeN2", "space_group": "Pna2_1", "property": "an insulator's quasiparticle gap, as photoemission measures it", "method": {"name": "a repeat of G₀W₀, starting from the crystal as relaxed in r²SCAN", "program": "VASP 6.6.1", "settings": {"start": "r²SCAN"}, "as_run": ["G₀W₀ was repeated only on a coarser k-mesh and with the smaller bases, with no estimate of the repeat's own error. The corrections for finer meshes and for the largest basis are our DFT code's in both results, and are unchecked."], "by_quantity": ["band gap, least direct gap: G₀W₀ from r²SCAN"], "the_first_calculation_in_general": "One step of many-body perturbation theory corrects a starting functional's band edges for screened exchange and correlation. Excitons, phonons and spin–orbit coupling, which usually lower absorption edges, are left out. Started from r²SCAN it averaged 0.1 eV above 24 simple solids' measured gaps, and started from HSE06 0.3, scattering by 0.2. From r²SCAN, shallow filled d levels left gaps too narrow, by 1.4 eV in CuCl and 0.5 in ZnO, probably partly because our basis is incomplete. Our DFT code calculates the quasiparticle levels. Our own scripts extrapolate them in plane waves and k-points, interpolate the corrections onto the crystal's denser bands, and for heavy atoms may estimate spin–orbit coupling from its effect in r²SCAN."}, "notes": ["VASP repeated G₀W₀ from r²SCAN on the ground state's structure, with its own PAW files, on 2 k-points. VASP also repeated the runs that extrapolate the basis, up to a cutoff of 165 eV in the screening, on a coarse mesh. The corrections for finer meshes and higher cutoffs are our DFT code's."], "caution": "Some of these results are doubtful; see the notes after them.", "structure": {"cell": {"a": 5.447, "b": 6.425, "c": 5.188}, "sites": [["Zn", "4a", 0.0837, 0.1246, 0], ["Ge", "4a", 0.0767, 0.6254, 0.0008], ["N", "4a", 0.0661, 0.61, 0.3595], ["N", "4a", 0.0979, 0.1403, 0.3929]], "relaxed_in": "r²SCAN", "starting_structure": "a measured one from the Crystallography Open Database"}, "values": {"band_gap_by_G₀W₀_from_r²SCAN_in_eV": 3.47, "least_direct_gap_by_G₀W₀_from_r²SCAN_in_eV": 3.47, "excess_of_the_least_direct_gap_over_the_band_gap_by_G₀W₀_from_r²SCAN_in_eV": 0}, "notes_on_the_results": {"notes": ["Band gap by G₀W₀: 3.47 eV with VASP's runs in place of those of our DFT code, against 3.45 from our DFT code alone.", "G₀W₀ was repeated only on a coarser k-mesh and with the smaller bases, with no estimate of the repeat's own error. The corrections for finer meshes and for the largest basis are our DFT code's in both results, and are unchecked."]}, "run_times": {"this_calculation": ["VASP, G₀W₀@r²SCAN quasiparticle energies with their ground state, 3 runs (16 atoms, 2 k-points): from 1.8 min (512 bands, 100 eV screening cutoff) to 3.7 min (976 bands, 165 eV screening cutoff) on 16 vCPUs, summing to 8.3 min."]}}